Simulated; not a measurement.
{"film": "amorphous Ga–Zn oxide (Ga:Zn = 5:1)", "defect": "one added H", "method": "Plane-wave PAW DFT in VASP 6.6.1, with the potentials In_d, Ga_d_GW, Zn, O and H, at 450 eV, in a periodic amorphous cell of about 72 metal atoms, made self-consistent at the one k-point (¼, ¼, ¼). Each run begins with a rough one in PBEsol, which in a charged cell gives a BRMIX warning, as it starts from neutral atoms. Every run is a single point at a structure that r²SCAN relaxed in our DFT code, in a cell that a learned potential had quenched. A defect's structure is a minimum from a search about one site. It needn't be the lowest there, nor its charge the stable one. The cell has one defect for about 100 O, and a uniform background cancels any charge. Its O are matched to the perfect film's by the least movement, which also names any vacant site, and a distance from the defect is from the nearest of that site and its H. r²SCAN and LAK are meta-GGAs, and HSE06 is a screened hybrid. A quadrupole coupling, as NMR sees it, is C_Q = eQV_zz/h, where V_zz is the largest principal value in size of the electric field gradient at the nucleus, with the atoms at rest and no spin. η is that tensor's asymmetry, from 0 to 1, and near 1 the sign of C_Q means little. Q is 2.85783 for ²H, −25.58 for ¹⁷O, 772 for ¹¹⁵In, 107 for ⁷¹Ga and 122 for ⁶⁷Zn, in mb (Pyykkö, Mol. Phys. 116, 1328, 2018), the last good to 8%. The cores are frozen, so their polarisation is left out. The atoms described are any H, any hydroxyl's O, the nearest metal to any H on metal and, where electrons are trapped, the nearby metal or pair of metals whose spheres gain most s electrons in r²SCAN. Beside an H, those must also match the metals that hold the electrons in our DFT code. If that leaves no O or no metal, the most changed one is added, which is that within 4 Å whose 1s level the defect moves most, up or down. In, Ga and Zn count as bonded to O within 2.65, 2.35 and 2.5 Å, and to H within 2.45, 2.2 and 2.25, and H to O within 1.3.", "film's_making": "The film is modelled by 8 cubic, periodic and stoichiometric cells of 174 atoms, with no surface and no hydrogen of their own. A learned potential cooled each from a melt, at 10 K/ps from 1,900 to 700 K, at no pressure. r²SCAN relaxed the cells to zero pressure, though a cube keeps a shear stress of about 1 GPa, and aged them: it put a vacancy (neutral, and +2) or a proton at each O, or a hydride beside each metal atom, relaxed, undid that and relaxed again, and kept any form that was over 0.04 eV lower with no O–O or metal–metal bond. A wider search can still find lower ones. A sputtered or ALD film isn't made so, and its structure may differ.", "known_errors": "Against PySCF's r²SCAN with all electrons in 11 small molecules, the gradients at In, Ga and Zn were on average 10 to 12% too small with the usual potentials, and 2 to 4% with semicore ones, which free the next s and p shells. With either they were about 4% too small at O, and 3% too large at H. In four cells of amorphous InGaZnO₄, semicore potentials raised In's by 10%, Ga's by 9% and Zn's by 4%. No value here is corrected for that. In five defects' cells with the usual potentials, a cutoff of 600 eV or four k-points moved an element's in r²SCAN by under 1% on average. No larger cell was tried, and no second code has repeated a film.", "lab_check": "Against seven measured couplings of Zn, Ga and O in crystalline oxides and hydroxides, r²SCAN's median miss was 20%, which misses our bar of 15%, LAK's 20% and HSE06's 18%. r²SCAN's were 20 to 26% too small at three Ga, 43% at the one Zn, and up to 17% too large at three O. With semicore potentials, which we tried afterwards, its median miss was 18%. We found none at In or H, or in a film.", "series": "Quadrupole couplings: added H atoms in amorphous Ga–Zn oxide (Ga:Zn = 5:1)", "cell": {"name": "cell 7, site 167", "atoms_with_no_defect": "Ga60 Zn12 O102", "side_Å": 12.86, "film's_density_g/cm³": 5.2}, "charge": "−1", "hydrogen_is": "H on metal", "atoms_within_4_Å_of_the_defect_or_described_below,_by_their_numbers_in_this_cell,_xyz_in_Å": "H 174: 0.00 0.00 0.00; Ga 58: -0.48 1.17 0.89; Zn 68: 1.33 0.27 -1.50; O 87: -0.13 -0.35 -2.66; O 97: 0.37 -2.67 -0.10; O 138: 2.68 0.29 0.16; O 115: -2.21 -1.33 -1.10; O 167: -1.48 2.43 -0.02; O 122: -1.50 0.67 2.38; O 116: 0.85 -1.08 2.58; O 118: 0.74 2.49 1.38; Ga 30: -1.94 0.13 -2.33; O 143: 1.28 2.37 -1.50; Ga 27: 2.46 1.81 1.20; Ga 24: 0.55 -2.72 1.80; Ga 5: -1.26 -3.09 -1.08; Ga 25: -0.35 3.13 -1.84; Ga 16: -0.37 -0.15 3.68; O 154: 1.85 -2.07 -2.48; O 137: -1.58 2.02 -2.72; Ga 26: 1.95 -3.16 -1.02; Ga 13: -3.31 2.18 0.00; O 107: -3.58 0.98 -1.42", "about_this_form": ["This form came from a search for H on metal, which usually isn't the lowest at this charge: in r²SCAN a hydroxyl beside a metal–metal bond is often lower.", "The film doesn't go back once this defect is undone, so its changes include a lasting rearrangement."], "nuclei": [{"nucleus": "²H of atom 174", "is": "an H on metal", "neighbours_(and_how_many_O_each_metal_has)": "Ga at 1.55 Å (3 O), Zn at 2.02 Å (4 O); nearest O at 2.69 and 2.70 Å", "C_Q_MHz": {"r²SCAN": 0.078, "LAK": 0.081, "HSE06": 0.079}, "η": {"r²SCAN": 0.16, "LAK": 0.16, "HSE06": 0.18}}, {"nucleus": "¹⁷O of atom 87", "is": "the most changed O within 4 Å", "neighbours_(and_how_many_O_each_metal_has)": "Ga at 1.90 Å (5 O), Ga at 1.95 Å (6 O), Zn at 1.97 Å (4 O)", "from_the_defect_Å": 2.69, "in_the_perfect_film": "Ga at 1.83 Å (4 O), Zn at 1.91 Å (5 O), Ga at 1.92 Å (5 O)", "moved_from_there_Å": 2.05, "in_the_perfect_film_in_r²SCAN": {"C_Q_MHz": 6.65, "η": 0.33}, "C_Q_MHz": {"r²SCAN": 6.06, "LAK": 5.71, "HSE06": 6.21}, "η": {"r²SCAN": 0.28, "LAK": 0.3, "HSE06": 0.29}}, {"nucleus": "⁷¹Ga of atom 58", "is": "the nearest metal to an H on metal", "neighbours": "O at 1.85, 1.86 and 1.88 Å; H at 1.55 Å; nearest metal Zn at 2.98 Å", "from_the_defect_Å": 1.55, "in_the_perfect_film": "O at 1.83, 1.83, 1.84 and 1.87 Å; nearest metal Zn at 2.92 Å", "moved_from_there_Å": 0.19, "in_the_perfect_film_in_r²SCAN": {"C_Q_MHz": -11.1, "η": 0.53}, "C_Q_MHz": {"r²SCAN": -24.4, "LAK": -24.3, "HSE06": -24.9}, "η": {"r²SCAN": 0.25, "LAK": 0.26, "HSE06": 0.26}}], "other_atoms_within_4_Å": {"columns": "the atom (and its neighbours), its distance from the defect in Å, C_Q in MHz in the perfect film in r²SCAN, the same here in r²SCAN, LAK and HSE06, and η here in r²SCAN", "rows": ["Zn 68 (4 O and 1 H, was 5 O) 2.02 -25.3 -18.5 -18.9 -19.2 0.61", "O 97 (Ga3) 2.70 6.94 6.54 6.27 6.67 0.24", "O 138 (Ga2Zn) 2.70 5.43 5.99 5.66 6.17 0.63", "O 115 (Ga3) 2.80 5.32 4.75 4.40 4.94 0.10", "O 167 (Ga3Zn, was Ga2Zn) 2.84 3.95 3.46 3.29 3.61 0.58", "O 122 (Ga3) 2.90 6.27 6.29 5.86 6.51 0.45", "O 116 (Ga2Zn) 2.92 -5.48 -5.64 -5.40 -5.79 0.85", "O 118 (Ga2Zn) 2.94 5.73 5.48 5.24 5.59 0.23", "Ga 30 (5 O) 3.03 10.1 7.3 7.4 7.5 0.28", "O 143 (Ga2Zn) 3.08 -4.65 4.64 -4.38 -4.81 1.00", "Ga 27 (4 O) 3.28 -13.0 11.6 11.7 12.1 0.33", "Ga 24 (4 O) 3.31 -15.1 -16.7 -16.8 -17.5 0.76", "Ga 5 (5 O) 3.51 7.7 7.4 7.4 7.7 0.77", "Ga 25 (5 O, was 4 O) 3.65 28.3 25.7 26.1 26.4 0.23", "Ga 16 (5 O) 3.70 -10.1 8.6 8.6 -8.8 0.99", "O 154 (Ga3, was Ga3Zn) 3.72 2.83 -4.49 -4.33 -4.60 0.96", "O 137 (Ga3) 3.74 5.19 5.22 4.90 5.39 0.15", "Ga 26 (4 O, was 5 O) 3.85 22.6 28.7 28.8 29.4 0.23", "Ga 13 (4 O) 3.96 15.7 16.2 16.3 16.7 0.07", "O 107 (Ga3) 3.97 5.62 5.39 5.15 5.54 0.15"]}, "run_times": ["r²SCAN ground state, with core levels and field gradients, in VASP, 2 runs (174 to 175 atoms): 573 to 826 s each on 16 vCPUs (AMD EPYC, Intel Xeon).", "LAK ground state, with core levels and field gradients, in VASP (175 atoms): 560 s on 16 vCPUs (AMD EPYC).", "HSE06 ground state, with core levels and field gradients, in VASP (175 atoms): 3,750 s on 16 vCPUs (Intel Xeon)."]}